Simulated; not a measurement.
{"formula": "BaAuZnGa2", "space_group": "I-4m2", "property": "orbital make-up of the electronic states", "method": {"name": "r²SCAN, with Löwdin's projections of the states", "program": "our DFT code", "known_error": "In our tests on 61 crystals, our DFT code and VASP agreed within 0.05 eV on a centre and 1 point on a share nine times in ten, but another choice of orbitals often changes a share by 10 to 60% of itself, and typically moves a centre by 0.1 eV, or by 0.3 for an early metal's d and 0.7 for a metal's p."}, "notes": ["Our DFT code projects the states on free atoms' orbitals, made orthogonal by Löwdin's method, and our own script averages over energy, so counts and shares are approximate.", "A shell's centre is the mean energy of the middle 80% of its filled states, over all its element's atoms, and its marks are the means around their 10% and 90% points. Its count includes its share of the bonds, so a formally empty shell has one too.", "In our tests against measurement (in arXiv:1505.05245 and arXiv:2007.11150), r²SCAN put the d states of Zn and Cd 1.6 to 3.2 eV too high.", "Energies are from the Fermi level, and states are counted down to −12 eV, or −17 for Ba 5p, Zn 3d, Ga 4s and Ga 4p. A shell may have gaps between its marks, so its centre is a mean and needn't be a level. Weight in a distant band can pull a mark far out, and the centre too.", "Densities of states are of both spins, and are converged to about 5%, except beside narrow peaks and in dips. Those at the Fermi level are averaged over about 0.1 eV, so beside a steep edge they take in its tail.", "The rest of the states lies in shells that aren't named, such as most elements' outer s, or in no orbital, as between the atoms. Most metals' empty p shells aren't projected on, so their neighbours' counts and shares take in part of that weight.", "The empty d shell of Ba is projected on for the shares, and not for the counts.", "The d shell of Ba is wide enough to take in part of the neighbours' states, so its weight at the Fermi level can be too high.", "These states are calculated without spin–orbit coupling, which would split Au 5d and Ba 5p."], "values": {"filled_shells": {"Ba 5p": {"electrons_per_atom": 6.0, "centre_eV": -13.39, "lower_mark_eV": -13.5, "upper_mark_eV": -12.4}, "Au 5d": {"electrons_per_atom": 9.6, "centre_eV": -4.77, "lower_mark_eV": -5.7, "upper_mark_eV": -3.5}, "Zn 3d": {"electrons_per_atom": 10.0, "centre_eV": -7.36, "lower_mark_eV": -7.7, "upper_mark_eV": -7.0}, "Ga 4s": {"electrons_per_atom": 1.5, "centre_eV": -6.15, "lower_mark_eV": -8.4, "upper_mark_eV": -1.6}, "Ga 4p": {"electrons_per_atom": 2.8, "centre_eV": -2.49, "lower_mark_eV": -7.0, "upper_mark_eV": -0.3}}, "states_at_the_fermi_level_per_eV_per_atom": 0.56, "mean_states_per_eV_per_atom_in_ranges_from_the_fermi_level": {"−1.5 to 0 eV": 0.47, "−0.3 to 0 eV": 0.61, "0 to 0.3 eV": 0.47, "0 to 1.5 eV": 0.35}, "shares_at_the_fermi_level_percent": {"Ga 4p": 52, "Ba 5d": 28, "Au 5d": 4, "Ga 4s": 4, "the rest": 11}, "states_at_the_fermi_level_per_eV_per_atom_of_its_element": {"Ba 5d": 0.78, "Au 5d": 0.12, "Zn 3d": 0.013, "Ga 4s": 0.058, "Ga 4p": 0.73}}, "structure": {"cell": {"a": 4.626, "c": 10.508}, "sites": [["Ba", "2a", 0, 0, 0], ["Au", "2c", 0, 0.5, 0.25], ["Zn", "2d", 0, 0.5, 0.75], ["Ga", "4e", 0, 0, 0.3722]], "relaxed_in": "r²SCAN", "starting_structure": "a calculated one from the Alexandria database"}, "ground_state": {"method": "r²SCAN", "program": "our DFT code", "energy_above_hull_meV_per_atom": 63, "magnetic_order": "none"}, "notes_on_the_results": {"notes": ["Within 1.5 eV of the Fermi level the density of states, per eV and atom and averaged over about 0.1 eV, is highest (0.67) at −0.15 eV. It stays above half of that from −1.33 to +0.72 eV. Within 1.5 eV of the Fermi level it is lowest (0.21) at +1.45 eV."]}, "run_times": {"this_property": ["Our DFT code, r²SCAN single point with density of states, 2 runs (5 atoms, 9×9×9 k-mesh, 16×16×16 k-mesh for the density of states): 60 to 64 s each on 4 vCPUs (AMD EPYC).", "Of these, the runs added for the analysis of the shells (methods run: r²SCAN) used 4.0 vCPU-minutes.", "Of these, the runs added for the analysis of the Fermi level (methods run: r²SCAN) used 4.3 vCPU-minutes.", "A calculation may also rest on runs that weren't added for it."]}}